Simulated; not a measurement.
{"material": "amorphous Ga₀.₈La₀.₂O₁.₅ on 4H-SiC", "family": "amorphous insulators on GaN and silicon carbide", "design": {"channel": "4H-SiC", "host": "Ga", "guest": "La", "share": 0.2, "nitrogen": 0}, "what": "one cell of amorphous Ga₀.₈La₀.₂O₁.₅", "formula": "Ga37La9O69", "method": "Quenched from the melt with the learned potential PET-MAD, which also gave the vibrations, and relaxed with its cell in r²SCAN (our DFT code). The gap with vibrations is from one snapshot, so its difference from the gap at rest is noisy. A gap is at Γ. It passes over one filled level for every 20 anions, and up to as many empty ones that are spread over fewer than ten atoms. The optical permittivity is from r²SCAN in VASP.", "check_against_measurements": {"summary": "Barriers for holes were compared with 18 photoemission values from three groups, mostly of simple oxides on GaN. A change of insulator within one group's values was 0.63 eV off, against 1.03 eV for predicting no change, but among the metal oxides alone it was hardly better than predicting no change. Barriers for electrons failed the same check (1.6 eV off, no better than no change), and oxynitrides, the interface's own dipole and the other properties are unchecked.", "properties": {"barrier for holes": {"bar": "missed, with an error in a change of 0.63 eV, where 0.5 was allowed and predicting no change gives 1.03", "least_change_taken_as_resolved": "0.65 eV"}}, "failed": {"barrier for electrons": "an error in a change of 1.63 eV, against a bar of 0.50 and 1.60 for predicting no change"}}, "known_limit": "Against 12 measured cases on GaN and SiC, ten of this method's conduction edges were within about 0.8 eV, as often high as low. MgO's was about 3 eV too low, and that of an oxide of Al and Ti 1.5 eV too high. So a change in the barrier for electrons between insulators was no better than predicting none.", "caveats": ["By our own rule, a cell is partly crystallised if its cations' strongest Bragg peak is over half a perfect crystal's. Glassy ones have 0.15 to 0.4 of it, and some lie between.", "The hybrid's gaps of these glasses can miss those of real films by about 2 eV either way. Silica's is 9.9 eV against a measured 8.9 (Afanas'ev and Stesmans, 2000), and MgO's barriers on GaN are 2.3 eV for holes and 0.1 for electrons, against a measured 1.2 and 2.8 (Supardan and colleagues, 2019)."], "quench_ps": 14.4, "partly_crystallised": false, "density_g_cm3": 5.147, "optical_permittivity_zz": 3.493, "gap_ev": {"r2scan": 3.056, "hse06": 4.166, "dielectric_dependent_pbe0": 5.256, "dielectric_dependent_pbe0_with_vibrations": 5.059}, "cations": {"Ga": {"anions_around": 4.351, "median_bond_angstrom": 1.873}, "La": {"anions_around": 7.0, "median_bond_angstrom": 2.514}}, "largest_force_left_ev_angstrom": 0.034, "structure_from_learned_potential": {"lattice_angstrom": [[11.64, 0.0, 0.0], [0.0, 11.64, 0.0], [0.0, 0.0, 11.64]], "sites_fractional": [["Ga", 0.7825, 0.2166, 0.8751], ["O", 0.046, 0.5622, 0.7257], ["O", 0.7441, 0.7178, 0.6899], ["O", 0.5671, 0.2152, 0.1178], ["O", 0.9773, 0.2581, 0.4556], ["O", 0.1326, 0.9357, 0.5856], ["Ga", 0.0155, 0.135, 0.3441], ["Ga", 0.7228, 0.6633, 0.3127], ["O", 0.3663, 0.1228, 0.9869], ["Ga", 0.0637, 0.8574, 0.4597], ["O", 0.8622, 0.9981, 0.6643], ["O", 0.5134, 0.0047, 0.281], ["Ga", 0.1658, 0.8781, 0.9429], ["La", 0.4221, 0.6571, 0.2017], ["La", 0.7777, 0.7717, 0.053], ["O", 0.1409, 0.3157, 0.8405], ["O", 0.6407, 0.3114, 0.7362], ["La", 0.8753, 0.6093, 0.5533], ["O", 0.7909, 0.5, 0.7346], ["O", 0.5485, 0.5582, 0.7275], ["Ga", 0.0701, 0.7103, 0.7736], ["Ga", 0.875, 0.4332, 0.8466], ["O", 0.2385, 0.6051, 0.2837], ["O", 0.9656, 0.8087, 0.7157], ["Ga", 0.4565, 0.8668, 0.9608], ["Ga", 0.4974, 0.8892, 0.7019], ["O", 0.477, 0.0265, 0.792], ["O", 0.0174, 0.8734, 0.3068], ["O", 0.398, 0.7375, 0.0318], ["O", 0.7121, 0.6118, 0.9445], ["O", 0.358, 0.4531, 0.149], ["O", 0.2082, 0.5389, 0.9512], ["O", 0.1774, 0.2488, 0.0662], ["O", 0.936, 0.6488, 0.092], ["Ga", 0.9273, 0.5386, 0.2069], ["Ga", 0.6863, 0.6141, 0.7904], ["O", 0.7689, 0.187, 0.5542], ["O", 0.1621, 0.1045, 0.4303], ["O", 0.7052, 0.9642, 0.4338], ["Ga", 0.3107, 0.4237, 0.6072], ["Ga", 0.7666, 0.3432, 0.647], ["O", 0.1905, 0.3433, 0.3384], ["Ga", 0.2744, 0.8129, 0.6054], ["O", 0.5118, 0.7583, 0.3549], ["O", 0.8285, 0.4158, 0.1856], ["O", 0.251, 0.1182, 0.7159], ["Ga", 0.5431, 0.1033, 0.0094], ["Ga", 0.791, 0.8633, 0.7264], ["O", 0.0909, 0.7378, 0.9351], ["O", 0.8065, 0.8873, 0.8854], ["Ga", 0.2632, 0.2006, 0.3561], ["Ga", 0.5485, 0.169, 0.7568], ["Ga", 0.5958, 0.8909, 0.338], ["Ga", 0.6849, 0.0465, 0.5673], ["O", 0.7921, 0.4188, 0.5148], ["Ga", 0.2201, 0.4576, 0.2233], ["O", 0.8929, 0.1369, 0.9545], ["O", 0.2997, 0.4735, 0.7555], ["Ga", 0.507, 0.155, 0.2528], ["Ga", 0.513, 0.4048, 0.7703], ["Ga", 0.0679, 0.5909, 0.0179], ["O", 0.3615, 0.9459, 0.5909], ["Ga", 0.3333, 0.0645, 0.8387], ["O", 0.6436, 0.1436, 0.8875], ["O", 0.1792, 0.3331, 0.5926], ["O", 0.2188, 0.7448, 0.7364], ["O", 0.557, 0.952, 0.0404], ["O", 0.0608, 0.5205, 0.4597], ["O", 0.8706, 0.6056, 0.333], ["O", 0.5228, 0.7966, 0.8355], ["O", 0.8724, 0.2893, 0.7574], ["O", 0.9347, 0.9177, 0.0806], ["O", 0.917, 0.8011, 0.4882], ["O", 0.3165, 0.544, 0.5062], ["O", 0.9013, 0.1979, 0.248], ["O", 0.6479, 0.9287, 0.6654], ["Ga", 0.0556, 0.9469, 0.1755], ["O", 0.745, 0.824, 0.2732], ["La", 0.9787, 0.2808, 0.0829], ["Ga", 0.0888, 0.3677, 0.4653], ["La", 0.7781, 0.3053, 0.3542], ["O", 0.0331, 0.1291, 0.666], ["O", 0.3433, 0.1627, 0.2279], ["La", 0.5165, 0.6188, 0.5288], ["La", 0.6477, 0.4509, 0.0606], ["O", 0.4302, 0.2667, 0.8022], ["O", 0.0989, 0.0973, 0.2116], ["O", 0.3101, 0.911, 0.8867], ["O", 0.0628, 0.974, 0.8605], ["O", 0.6925, 0.6414, 0.4629], ["O", 0.5544, 0.135, 0.5992], ["O", 0.6392, 0.6148, 0.1863], ["O", 0.4654, 0.384, 0.5869], ["Ga", 0.2592, 0.0624, 0.5596], ["Ga", 0.8479, 0.8979, 0.3835], ["O", 0.3516, 0.186, 0.4862], ["O", 0.4257, 0.7513, 0.6391], ["La", 0.3245, 0.3477, 0.9697], ["O", 0.1892, 0.9503, 0.084], ["Ga", 0.9196, 0.9845, 0.9384], ["O", 0.4973, 0.4589, 0.9262], ["Ga", 0.0213, 0.9628, 0.7017], ["Ga", 0.2411, 0.1111, 0.1103], ["Ga", 0.139, 0.2312, 0.7139], ["Ga", 0.1386, 0.4723, 0.8181], ["O", 0.9312, 0.0333, 0.4347], ["O", 0.79, 0.3529, 0.9592], ["O", 0.1889, 0.7566, 0.4776], ["O", 0.9971, 0.4701, 0.932], ["Ga", 0.9159, 0.131, 0.5645], ["La", 0.3779, 0.6481, 0.8391], ["O", 0.5663, 0.2538, 0.3664], ["Ga", 0.4942, 0.2478, 0.5072], ["Ga", 0.1917, 0.6057, 0.4331], ["O", 0.0736, 0.4787, 0.1572]]}, "structure_after_r2scan": {"lattice_angstrom": [[11.56, -0.263, -0.179], [-0.263, 11.663, 0.092], [-0.179, 0.092, 11.816]], "sites_fractional": [["Ga", 0.7832, 0.2147, 0.8814], ["O", 0.0488, 0.5614, 0.7216], ["O", 0.7311, 0.72, 0.677], ["O", 0.5646, 0.2259, 0.1225], ["O", 0.9769, 0.2503, 0.4523], ["O", 0.1302, 0.9335, 0.5853], ["Ga", 0.0085, 0.13, 0.3413], ["Ga", 0.7301, 0.6625, 0.3093], ["O", 0.3621, 0.1325, 0.9865], ["Ga", 0.0673, 0.8556, 0.4557], ["O", 0.8652, 0.9859, 0.6557], ["O", 0.5239, 0.0156, 0.2874], ["Ga", 0.1609, 0.8816, 0.9485], ["La", 0.4272, 0.6495, 0.1973], ["La", 0.7863, 0.7642, 0.0494], ["O", 0.1443, 0.3146, 0.834], ["O", 0.6397, 0.3148, 0.7323], ["La", 0.8839, 0.6044, 0.5512], ["O", 0.7966, 0.5029, 0.7315], ["O", 0.5487, 0.5591, 0.7293], ["Ga", 0.075, 0.7085, 0.7745], ["Ga", 0.8752, 0.4321, 0.8451], ["O", 0.2448, 0.6003, 0.2849], ["O", 0.9662, 0.8003, 0.718], ["Ga", 0.4509, 0.8729, 0.9655], ["Ga", 0.4916, 0.8974, 0.7098], ["O", 0.4701, 0.0324, 0.7941], ["O", 0.0351, 0.8731, 0.3064], ["O", 0.4005, 0.7361, 0.0324], ["O", 0.7214, 0.6105, 0.9361], ["O", 0.3568, 0.4524, 0.1494], ["O", 0.2138, 0.5393, 0.9464], ["O", 0.1765, 0.2537, 0.0662], ["O", 0.941, 0.6423, 0.0857], ["Ga", 0.9337, 0.5406, 0.2073], ["Ga", 0.6948, 0.611, 0.7837], ["O", 0.7683, 0.1818, 0.5578], ["O", 0.1547, 0.0968, 0.4265], ["O", 0.6901, 0.9477, 0.4533], ["Ga", 0.3131, 0.4292, 0.6074], ["Ga", 0.7685, 0.3347, 0.6457], ["O", 0.1876, 0.3385, 0.3356], ["Ga", 0.2765, 0.8104, 0.6066], ["O", 0.5084, 0.7551, 0.3519], ["O", 0.8309, 0.4151, 0.1909], ["O", 0.2492, 0.1172, 0.7138], ["Ga", 0.5377, 0.1146, 0.0145], ["Ga", 0.7834, 0.8623, 0.7245], ["O", 0.0952, 0.7349, 0.9347], ["O", 0.806, 0.8826, 0.8811], ["Ga", 0.2567, 0.1956, 0.3539], ["Ga", 0.5446, 0.1734, 0.7573], ["Ga", 0.5911, 0.8907, 0.3347], ["Ga", 0.6704, 0.0481, 0.5692], ["O", 0.8085, 0.4109, 0.5185], ["Ga", 0.2212, 0.4539, 0.2235], ["O", 0.8921, 0.1332, 0.9585], ["O", 0.3017, 0.4757, 0.7534], ["Ga", 0.5041, 0.1629, 0.2557], ["Ga", 0.514, 0.4055, 0.7693], ["Ga", 0.073, 0.5864, 0.0144], ["O", 0.3602, 0.949, 0.5922], ["Ga", 0.3288, 0.069, 0.8409], ["O", 0.6369, 0.1529, 0.8941], ["O", 0.1817, 0.3322, 0.5888], ["O", 0.2246, 0.745, 0.7383], ["O", 0.5451, 0.9649, 0.0493], ["O", 0.064, 0.5156, 0.4545], ["O", 0.8798, 0.6129, 0.3265], ["O", 0.5174, 0.8086, 0.8436], ["O", 0.8694, 0.2879, 0.7634], ["O", 0.9399, 0.9128, 0.0749], ["O", 0.9188, 0.7973, 0.4863], ["O", 0.3221, 0.5508, 0.5083], ["O", 0.8918, 0.1948, 0.2488], ["O", 0.6437, 0.9404, 0.6804], ["Ga", 0.0569, 0.9493, 0.1775], ["O", 0.7409, 0.8275, 0.2817], ["La", 0.9771, 0.2772, 0.0904], ["Ga", 0.0904, 0.3636, 0.4614], ["La", 0.7791, 0.304, 0.3555], ["O", 0.0313, 0.1265, 0.664], ["O", 0.3399, 0.1613, 0.2312], ["La", 0.5237, 0.6329, 0.5334], ["La", 0.6553, 0.4489, 0.0584], ["O", 0.4284, 0.2682, 0.8011], ["O", 0.0893, 0.1046, 0.2078], ["O", 0.305, 0.917, 0.8946], ["O", 0.0617, 0.9743, 0.859], ["O", 0.695, 0.622, 0.4524], ["O", 0.5489, 0.14, 0.601], ["O", 0.6482, 0.6179, 0.1782], ["O", 0.4644, 0.3864, 0.5869], ["Ga", 0.2546, 0.0607, 0.5609], ["Ga", 0.8319, 0.8955, 0.4027], ["O", 0.3467, 0.184, 0.4841], ["O", 0.429, 0.7566, 0.6424], ["La", 0.3241, 0.3513, 0.9664], ["O", 0.1871, 0.9589, 0.0853], ["Ga", 0.921, 0.9842, 0.935], ["O", 0.5039, 0.456, 0.9257], ["Ga", 0.0215, 0.9561, 0.6995], ["Ga", 0.2396, 0.1175, 0.1077], ["Ga", 0.1419, 0.2306, 0.71], ["Ga", 0.1398, 0.4714, 0.8146], ["O", 0.9182, 0.031, 0.4301], ["O", 0.7941, 0.3521, 0.961], ["O", 0.1875, 0.7531, 0.4811], ["O", 0.0035, 0.4665, 0.9269], ["Ga", 0.9136, 0.123, 0.5607], ["La", 0.3841, 0.6489, 0.839], ["O", 0.5632, 0.2611, 0.371], ["Ga", 0.4895, 0.253, 0.5088], ["Ga", 0.197, 0.6063, 0.43], ["O", 0.0754, 0.4788, 0.1549]]}, "run_times": ["r²SCAN and HSE06 on the channel's crystal in our DFT code (8 atoms): 8 s on 16 vCPUs (Intel Xeon).", "melt, quench and vibrations of the glass with PET-MAD, 6 runs (115 atoms): 2,805 to 3,115 s each on 4 vCPUs (AMD EPYC).", "r²SCAN relaxation of the glass in our DFT code, 6 runs (115 atoms): 160 to 260 s each on 16 vCPUs (AMD EPYC, Intel Xeon).", "levels of the glass in our DFT code, once with HSE06 and twice with dielectric-dependent PBE0, 6 runs (115 atoms): 448 to 508 s each on 16 vCPUs (AMD EPYC).", "melt and quench of the insulator on the channel with PET-MAD, 10 runs (290 atoms): 1,436 to 1,788 s each on 16 vCPUs (AMD EPYC).", "r²SCAN relaxation of the stack in our DFT code, 10 runs (386 atoms): 267 to 905 s each on 16 vCPUs (AMD EPYC, Intel Xeon)."]}